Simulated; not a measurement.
{"formula": "BaSrMgSi2O7", "space_group": "P2_1", "property": "point defect", "of": {"defect": "Li on Sr's site"}, "method": {"name": "DD-RSH-CAM supercell at one k-point, with the atoms held where r²SCAN left them after a search in PBEsol, and corrected for its size", "program": "VASP 6.6.1, with our DFT code for the band gap and the permittivities, and pydefect 0.10.1 for the correction", "known_error": "Four deep acceptors' levels were 0.4 to 1.2 eV deeper than measured."}, "notes": ["Charges from +1 to −1 were calculated, in a supercell of 48 atoms whose images lie 9.6 Å apart. There, at one mean-value k-point, away from Γ, VASP relaxed nine defect structures with PBEsol, and then, with r²SCAN, the best at each charge that the defect held. A relaxation stops, often at its first step in the second functional, once it is predicted to gain under 4 meV more in the first or 8 meV in the second, and that gain is counted. One that runs out of steps may have up to 50 meV left. The size correction (after Kumagai and Oba) uses a static permittivity of 7.1 to 8.4 by axis.", "VASP then ran DD-RSH-CAM on four of the defect's structures and on the perfect cell, with the atoms held. Those are the states that were stable in r²SCAN or might become so, and the hybrid hasn't tested any other charge. The valence-band top is the perfect cell's highest level, moved by r²SCAN's step from its k-point to the true top, and the gap of 8.6 eV is DD-RSH-CAM's by our DFT code. DD-RSH-CAM's share of exact exchange falls from 100% at short range to 36% at long range, which is the inverse of the crystal's electronic permittivity, and is half way between at 0.3 Å.", "This Li has no valence electron left to give once the defect's charge is −1, so at +1 the further holes are on the host's atoms. Only the nearest neighbours are listed, so longer bonds may be left out.", "The remaining notes are on the crystal's structure and ground state.", "The gap in r²SCAN is typically 20 to 30% too narrow, by our tests."], "caution": "Some of these results are doubtful; see the notes after them.", "structure": {"cell": {"a": 5.275, "b": 8.122, "c": 8.126, "beta": 90.91}, "sites": [["Ba", "2a", 0.0131, 0, 0.0881], ["Sr", "2a", 0.0042, 0.6662, 0.4162], ["Mg", "2a", 0.4979, 0.8335, 0.747], ["Si", "2a", 0.4446, 0.4708, 0.6016], ["Si", "2a", 0.4562, 0.1952, 0.8767], ["O", "2a", 0.2397, 0.6911, 0.1273], ["O", "2a", 0.2513, 0.9727, 0.4045], ["O", "2a", 0.2953, 0.4111, 0.4347], ["O", "2a", 0.3109, 0.0274, 0.8189], ["O", "2a", 0.3122, 0.642, 0.6613], ["O", "2a", 0.3357, 0.2551, 0.0503], ["O", "2a", 0.3492, 0.3333, 0.7404]], "relaxed_in": "r²SCAN", "starting_structure": "a calculated one from the Materials Project"}, "values": {"host_band_gap_eV": 8.62, "stable_charges": [1, 0, -1], "further_charges_may_be_stable": true, "transition_levels": [{"charges": "+1/0", "above_valence_band_eV": 0.81, "below_conduction_band_eV": 7.81}, {"charges": "0/-1", "above_valence_band_eV": 2.75, "below_conduction_band_eV": 5.87}]}, "ground_state": {"method": "r²SCAN", "program": "our DFT code", "energy_above_hull_meV_per_atom": 1, "magnetic_order": "none"}, "notes_on_the_results": {"notes": ["As the Fermi level rises through the gap, the defect's charge goes from +1 to 0, then −1. (+1/0) lies 0.81 eV above the valence-band top and 7.81 eV below the conduction-band bottom. (0/−1) lies 2.75 eV above the valence-band top and 5.87 eV below the conduction-band bottom.", "Counting from the valence-band top, the study from r²SCAN's energies, in HSE06's gap of 6.3 eV, has (0/−1) at 1.79 eV. That puts (0/−1) 4.51 eV below HSE06's conduction-band bottom. That study's energy at a charge of 0 isn't plain r²SCAN's, whose self-interaction tends to spread a carrier. The trapped hole's energy is taken from its orbital, as calculated in the same structure without that carrier.", "At a charge of −1, it has 3 O at 1.94 to 2.13 Å, where Sr had 8 O at 2.54 to 2.83 Å (of which 5 O are now 3.05 to 4.24 Å away), and lies 1.1 Å off the site. At a charge of 0, with one unpaired electron and 83% of the atoms' spin on one O, it has 3 O at 1.94 to 2.10 Å, where Sr had 8 O at 2.54 to 2.83 Å (of which 5 O are now 3.04 to 4.22 Å away), and lies 1.1 Å off the site. At a charge of +1, it has 4 O at 1.99 to 2.82 Å, where Sr had 8 O at 2.54 to 2.83 Å (of which 4 O are now 3.24 to 4.08 Å away), and lies 1.1 Å off the site, and one O atom has moved 1.0 Å off its site.", "At a charge of 0, DD-RSH-CAM leaves a force of 1.7 eV/Å, net of any in the perfect cell, on an atom, so that state might gain up to some tenths of an eV by relaxing. With self-interaction taken out, the study in r²SCAN traps a hole 1.79 eV from the valence-band top, at a charge of 0. Methods can differ by half an eV or more on such a carrier, even on one structure.", "No starting structure put a second hole into the first one's distortion, so a state with two may lie lower than any here, which would deepen its level or add one.", "In the study in r²SCAN, the last hole at a charge of +1 is bound hardly more deeply, if at all, than one that traps itself in the perfect crystal, which gains 0.84 eV with its self-interaction avoided. So it may belong or pass to the host, and that charge may not be stable. In our tests on nine oxides of Zn, Cd or main-group metals, DD-RSH-CAM's gap was always wider than the measured one, by 0.7 eV on average. So this gap may be too wide, and levels may lie nearer one edge or both than is given."]}, "run_times": {"this_property": ["Our DFT code, r²SCAN DFPT permittivity and Born charges with their ground state (24 atoms, 24 k-points, further k-points of its own for the field's response): 26 s on 16 vCPUs (AMD EPYC).", "Our DFT code, RPA@r²SCAN dielectric matrix at one q-point with its ground state (24 atoms, 2 k-points, 1,452 empty bands, 150 eV screening cutoff): 46 s on 16 vCPUs (Intel Xeon).", "Our DFT code, DD-RSH-CAM single point (24 atoms, 16 k-points): 1.9 min on 16 vCPUs (Intel Xeon).", "Our DFT code, r²SCAN single point (24 atoms, 24 k-points): 21 s on 4 vCPUs (Intel Xeon).", "Our DFT code, HSE06 single point (24 atoms, 16 k-points): 82 s on 16 vCPUs (Intel Xeon).", "Our DFT code, r²SCAN single point with band energies (24 atoms, 54 k-points, bands at 4 k-points): 32 s on 4 vCPUs (Intel Xeon).", "Our DFT code, r²SCAN DFPT Γ-point phonons, permittivity and Born charges with their ground state (24 atoms, 24 k-points, further k-points of its own for the field's response): 59 s on 16 vCPUs (AMD EPYC).", "pydefect, finite-size charge corrections, 21 runs: 2 to 3 s each on 4 vCPUs, summing to 44 s.", "Its runs, timed or not, include those on the perfect crystal, and the semilocal search for the defect's structures."]}}